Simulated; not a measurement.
{"formula": "Cs2ReBrCl5", "space_group": "I4mm", "property": "orbital make-up of the electronic states", "method": {"name": "r²SCAN+rVV10, with Löwdin's projections of the states", "program": "our DFT code", "known_error": "In our tests on 61 crystals, our DFT code and VASP agreed within 0.05 eV on a centre and 1 point on a share nine times in ten, but another choice of orbitals often changes a share by 10 to 60% of itself, and typically moves a centre by 0.1 eV, or by 0.3 for an early metal's d and 0.7 for a metal's p."}, "notes": ["Our DFT code projects the states on free atoms' orbitals, made orthogonal by Löwdin's method, and our own script averages over energy, so counts and shares are approximate.", "A shell's centre is the mean energy of the middle 80% of its filled states, over all its element's atoms, and its marks are the means around their 10% and 90% points. Its count includes its share of the bonds, so a formally empty shell has one too.", "Energies are from the valence-band top, and states are counted down to −12 eV, or −17 for Cs 5p, Br 4p and Cl 3p. A shell may have gaps between its marks, so its centre is a mean and needn't be a level. Weight in a distant band can pull a mark far out, and the centre too.", "The shares of the highest filled and the lowest empty state are means over any states that are degenerate with them. Those within 0.3 eV can differ, since a flatter band nearby can outweigh that state.", "The rest of the states lies in shells that aren't named, such as most elements' outer s, or in no orbital, as between the atoms. Most metals' empty p shells aren't projected on, so their neighbours' counts and shares take in part of that weight.", "The empty d shell of Cs isn't projected on, so the other atoms' shares take in part of that weight.", "These states are calculated without spin–orbit coupling, which would split Br 4p, Cs 5p and Re 5d.", "The remaining notes are on the crystal's structure and ground state.", "Without a U, the gap in r²SCAN+rVV10 of a compound with moments on an open d shell can be several times too narrow.", "With spin–orbit coupling a gap in r²SCAN+rVV10 is usually too narrow, so it needn't be nearer the real one than the gap without.", "The magnetic orders were compared without spin–orbit coupling, which is strong on Re, and can change which is lowest.", "r²SCAN+rVV10 can choose the wrong magnetic order, or give one to a crystal that really has none."], "structure": {"cell": {"a": 7.301, "c": 10.128}, "sites": [["Cs", "4b", 0, 0.5, 0], ["Re", "2a", 0, 0, 0.2501], ["Br", "2a", 0, 0, 0.0013], ["Cl", "2a", 0, 0, 0.4841], ["Cl", "8c", 0.2295, 0.2295, 0.2498]], "relaxed_in": "r²SCAN+rVV10", "starting_structure": "a calculated one from the Alexandria database"}, "values": {"filled_shells": {"Cs 5p": {"electrons_per_atom": 6.0, "centre_eV": -6.96, "lower_mark_eV": -7.1, "upper_mark_eV": -6.4}, "Re 5d": {"electrons_per_atom": 5.0, "centre_eV": -2.92, "lower_mark_eV": -4.6, "upper_mark_eV": -0.1}, "Br 4p": {"electrons_per_atom": 5.4, "centre_eV": -2.06, "lower_mark_eV": -4.1, "upper_mark_eV": -1.0}, "Cl 3p": {"electrons_per_atom": 5.5, "centre_eV": -2.7, "lower_mark_eV": -4.6, "upper_mark_eV": -1.3}}, "shares_within_0.3_eV_of_the_valence_band_top_percent": {"Re 5d": 55, "Cl 3p": 33, "Br 4p": 9, "the rest": 3}, "shares_within_0.3_eV_of_the_conduction_band_bottom_percent": {"Re 5d": 76, "Cl 3p": 17, "Br 4p": 3, "the rest": 4}, "shares_of_the_highest_filled_state_percent": {"Re 5d": 55, "Cl 3p": 44, "the rest": 1}, "shares_of_the_lowest_empty_state_percent": {"Re 5d": 77, "Cl 3p": 16, "the rest": 7}}, "ground_state": {"method": "r²SCAN+rVV10", "program": "our DFT code", "energy_above_hull_meV_per_atom": 2, "magnetic_order": "antiferromagnetic"}, "notes_on_the_results": {"notes": ["The highest energy at which Cs 5p holds most of the states is −6.81 eV, and the next band begins 1.35 eV above that."]}, "run_times": {"this_property": ["Our DFT code, r²SCAN+rVV10 single point with density of states (18 atoms, 48 k-points, 384-point k-mesh for the density of states, spin-polarised): 1.7 min on 16 vCPUs (Intel Xeon)."]}}